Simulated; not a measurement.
{"formula": "Bi2O2(SO4)", "space_group": "C2/c", "property": "orbital make-up of the electronic states", "method": {"name": "r²SCAN, with Löwdin's projections of the states", "program": "our DFT code", "known_error": "In our tests on 61 crystals, our DFT code and VASP agreed within 0.05 eV on a centre and 1 point on a share nine times in ten, but another choice of orbitals often changes a share by 10 to 60% of itself, and typically moves a centre by 0.1 eV, or by 0.3 for an early metal's d and 0.7 for a metal's p."}, "notes": ["Our DFT code projects the states on free atoms' orbitals, made orthogonal by Löwdin's method, and our own script averages over energy, so counts and shares are approximate.", "A shell's centre is the mean energy of the middle 80% of its filled states, over all its element's atoms, and its marks are the means around their 10% and 90% points. Its count includes its share of the bonds, so a formally empty shell has one too.", "What a shell has below the lowest energy that is counted, as in the 2s bands of N, O and F, is left out, so its count can be short.", "Energies are from the valence-band top, and states are counted down to −12 eV, or −17 for Bi 6s. A shell may have gaps between its marks, so its centre is a mean and needn't be a level. Weight in a distant band can pull a mark far out, and the centre too.", "The shares of the highest filled and the lowest empty state are means over any states that are degenerate with them. Those within 0.3 eV can differ, since a flatter band nearby can outweigh that state.", "The rest of the states lies in shells that aren't named, such as most elements' outer s, or in no orbital, as between the atoms.", "These states are calculated without spin–orbit coupling, which would split Bi 6p.", "The remaining notes are on the crystal's structure and ground state.", "With spin–orbit coupling a gap in r²SCAN is usually too narrow, so it needn't be nearer the real one than the gap without."], "structure": {"cell": {"a": 14.228, "b": 4.229, "c": 8.189, "beta": 106.65}, "sites": [["Bi", "8f", 0.1678, -0.0116, 0.0835], ["S", "4e", 0, 0.45, 0.25], ["O", "8f", 0.0084, 0.2461, 0.4006], ["O", "8f", 0.09, 0.3559, 0.7825], ["O", "8f", 0.2481, 0.4734, 0.6221]], "relaxed_in": "r²SCAN", "starting_structure": "a calculated one from the Open Quantum Materials Database"}, "values": {"filled_shells": {"Bi 6s": {"electrons_per_atom": 1.8, "centre_eV": -8.24, "lower_mark_eV": -10.4, "upper_mark_eV": -0.9}, "Bi 6p": {"electrons_per_atom": 1.2, "centre_eV": -3.82, "lower_mark_eV": -7.1, "upper_mark_eV": -1.6}, "S 3p": {"electrons_per_atom": 1.2, "centre_eV": -6.82, "lower_mark_eV": -7.6, "upper_mark_eV": -4.6}, "O 2p": {"electrons_per_atom": 4.9, "centre_eV": -3.21, "lower_mark_eV": -7.5, "upper_mark_eV": -0.9}}, "shares_within_0.3_eV_of_the_valence_band_top_percent": {"O 2p": 79, "Bi 6s": 16, "Bi 6p": 3, "the rest": 2}, "shares_within_0.3_eV_of_the_conduction_band_bottom_percent": {"Bi 6p": 75, "O 2p": 4, "S 3p": 1, "Bi 6s": 1, "the rest": 19}, "shares_of_the_highest_filled_state_percent": {"O 2p": 77, "Bi 6s": 18, "Bi 6p": 4, "the rest": 1}, "shares_of_the_lowest_empty_state_percent": {"Bi 6p": 75, "O 2p": 2, "S 3p": 1, "the rest": 22}}, "ground_state": {"method": "r²SCAN", "program": "our DFT code", "energy_above_hull_meV_per_atom": 0, "magnetic_order": "none"}, "notes_on_the_results": {"notes": ["The remaining notes are on the crystal's structure and ground state.", "Without spin–orbit coupling, a wide gap in r²SCAN of an oxide of Bi is typically within about 10% of the measured edge of absorption."]}, "run_times": {"this_property": ["Our DFT code, r²SCAN single point with density of states (18 atoms, 144 k-points, 1,372-point k-mesh for the density of states): 31 s on 16 vCPUs (AMD EPYC)."]}}